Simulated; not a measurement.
{"formula": "AgSbS2", "space_group": "C2/c", "property": "band gap under pressure", "method": {"name": "r²SCAN, from cells of slightly less and more volume with the shape and atoms relaxed, at 0 K", "program": "dft", "known_error": "In our tests of r²SCAN on nine mostly stiff crystals without moments, the gap's dE/d ln V was on average 1.0 eV from the measured one and its dE/dP 7 meV per GPa, though a soft crystal's error per GPa can be many times that."}, "notes": ["The slopes leave out spin–orbit coupling, which can change them.", "The remaining notes are on the crystal's structure and ground state.", "r²SCAN puts Cu's and Ag's filled d levels too high, so such a compound's gap is typically 0.6 to 1.1 eV too narrow, and can close."], "caution": "The crystal's structure or ground state is in some doubt; see the notes after the results.", "values": {"gap_slope_with_pressure_meV_per_GPa": -86.7, "gap_slope_with_log_volume_eV": 2.01, "least_direct_gap_slope_with_log_volume_eV": 2.05, "hydrostatic_bulk_modulus_GPa": 23.1}, "structure": {"cell": {"a": 12.796, "b": 4.627, "c": 13.274, "beta": 98.65}, "sites": [["Ag", "4a", 0, 0, 0], ["Ag", "4e", 0, 0.4918, 0.25], ["Sb", "8f", 0.2451, 0.0244, 0.8722], ["S", "8f", 0.1087, 0.3075, 0.4142], ["S", "8f", 0.1439, 0.1522, 0.699]], "relaxed_in": "r²SCAN", "starting_structure": "a measured one from the Crystallography Open Database"}, "ground_state": {"method": "r²SCAN", "program": "dft", "energy_above_hull_meV_per_atom": 0, "band_gap_eV": 1.6, "band_gap_with_spin_orbit_eV": 1.57, "magnetic_order": "none"}, "notes_on_the_results": {"notes": ["With 2% less and more volume (steps of 0.02 in ln V), and the shape and atoms relaxed, the pressure changes by +0.49 and −0.43 GPa, which is a bulk modulus of 23.1 GPa. Each 1% of volume changes a by 0.08%, b by 0.72% and c by 0.15%, and the angles too.", "The r²SCAN gap changes by −39 meV when squeezed and by +42 meV when stretched, so dE/d ln V is 2.01 eV and dE/dP is −86.7 meV per GPa.", "The least direct gap changes by −42 meV when squeezed and by +40 meV when stretched, so its dE/d ln V is 2.05 eV and its dE/dP is −88.6 meV per GPa.", "The remaining notes are on the crystal's structure and ground state.", "Learned potentials relaxed some other structures of this formula and put them higher, and DFT didn't calculate them, so one may still be lower."]}, "run_times": {"this_property": ["r²SCAN relaxation in a fixed cell, 9 runs (16 atoms, 108 k-points): from 12 s (1 step) to 79 s (7 steps) on 16 vCPUs, summing to 4.2 min.", "r²SCAN single point with band energies, 3 runs (16 atoms): from 6 s (30 k-points, bands at 44 k-points) to 11 s (24 k-points, bands at 30 k-points) on 16 vCPUs (AMD EPYC), summing to 27 s.", "Together these used 74 vCPU-minutes."]}}